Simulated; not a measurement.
{"material": "amorphous Ge₃₁Sb₃₁Se₃₈", "nominal_atomic_percent": {"Ge": 31.0, "Sb": 31.0, "Se": 38.0}, "how_its_cells_were_made": "A learned potential (a NEP) cooled 6 melts of about 100 atoms (starting temperature 1200 K) at 0.7 K/ps, under 0.3 GPa, and another, PET-MAD, annealed them. VASP, in r²SCAN+rVV10 without spin, then relaxed each glass's atoms and volume at 0 K. The melts were cooled under a load, which was chosen to bring six trial glasses near their measured densities. So fast a quench leaves more disorder than a real glass has, and the composition may really crystallise or unmix.", "cell": "Number 6 of 6. One cell's values scatter about the glass's.", "atoms_in_the_cell": {"Ge": 32, "Sb": 32, "Se": 39}, "structure": {"method": "A learned potential's quench, last relaxed in r²SCAN+rVV10 by our DFT code.", "cubic_cell_side_angstrom": 14.448, "positions_angstrom": {"Ge": [[5.23, 1.17, 7.8], [5.96, 11.85, 8.55], [6.46, 8.01, 6.25], [9.36, 9.55, 8.15], [10.42, 0.21, 2.35], [2.9, 7.85, 12.42], [7.92, 10.83, 9.75], [12.31, 5.0, 3.26], [10.37, 7.55, 9.2], [11.08, 2.23, 10.6], [12.54, 14.04, 10.78], [12.96, 9.88, 9.89], [2.03, 9.72, 1.29], [10.18, 12.3, 1.54], [14.43, 7.3, 7.04], [12.81, 9.3, 1.49], [2.65, 1.02, 2.68], [9.98, 4.45, 11.19], [2.95, 11.99, 0.93], [12.97, 10.3, 5.95], [4.06, 4.59, 13.28], [5.31, 4.57, 6.2], [3.1, 12.76, 5.64], [1.36, 13.42, 2.06], [12.75, 1.02, 2.24], [7.68, 10.69, 13.77], [13.89, 8.15, 3.38], [6.42, 12.84, 13.68], [3.14, 0.87, 13.6], [3.5, 0.61, 4.92], [0.86, 4.98, 11.32], [13.02, 7.0, 11.23]], "Sb": [[4.07, 5.49, 9.39], [4.63, 9.93, 11.68], [9.3, 0.16, 4.79], [0.76, 12.16, 4.42], [7.18, 9.35, 1.63], [0.55, 1.61, 13.39], [8.23, 11.53, 3.11], [9.59, 7.9, 2.47], [6.12, 0.32, 5.37], [13.83, 13.79, 0.33], [10.27, 3.3, 0.06], [4.06, 9.99, 8.92], [5.71, 11.96, 5.84], [13.28, 2.66, 9.14], [13.94, 1.4, 4.65], [5.25, 13.99, 9.99], [3.79, 12.78, 12.99], [4.65, 6.67, 2.83], [0.79, 11.95, 12.35], [7.47, 0.09, 11.82], [2.58, 1.5, 7.27], [2.39, 4.92, 3.84], [1.66, 9.48, 3.92], [13.65, 14.38, 8.35], [9.46, 12.82, 10.62], [8.98, 1.78, 9.02], [11.75, 0.51, 6.3], [10.83, 3.08, 7.08], [7.42, 6.06, 14.18], [4.48, 2.44, 11.82], [6.51, 13.58, 1.88], [7.36, 9.05, 11.67]], "Se": [[1.98, 6.96, 10.02], [11.22, 1.44, 12.89], [4.46, 1.36, 1.14], [4.83, 3.59, 4.13], [3.22, 5.48, 6.9], [11.62, 5.45, 12.57], [9.04, 13.76, 8.22], [0.12, 9.3, 14.28], [8.77, 1.56, 1.29], [8.81, 5.85, 9.63], [4.73, 11.75, 2.5], [12.27, 11.43, 2.42], [11.16, 8.04, 0.41], [2.5, 13.39, 7.92], [13.44, 3.9, 5.17], [1.78, 5.14, 13.61], [12.7, 11.67, 11.65], [0.02, 6.11, 2.35], [7.31, 5.87, 5.83], [3.8, 8.2, 0.76], [12.49, 6.46, 8.73], [6.26, 3.35, 8.03], [9.21, 2.71, 4.84], [8.68, 5.52, 1.97], [11.02, 8.73, 11.19], [0.69, 14.41, 11.26], [4.97, 6.47, 12.14], [12.49, 7.75, 5.31], [1.48, 3.03, 2.22], [5.85, 8.06, 8.59], [0.48, 9.69, 7.32], [5.52, 4.54, 0.75], [2.55, 3.28, 10.27], [4.62, 8.58, 4.88], [8.02, 3.94, 12.61], [8.47, 9.36, 5.94], [11.43, 10.84, 8.01], [9.93, 11.55, 13.75], [12.63, 3.28, 1.4]]}}, "density": {"method": "The volume that VASP's r²SCAN+rVV10 gave after the learned potential's quench.", "known_error": "It was about 4% under the measured density in 32 chalcogenide glasses and films.", "g_per_cm3": 5.12}, "thermal_conductivity": {"method": "Calculated by the harmonic theory of Allen and Feldman, in r²SCAN+rVV10 without spin, by our plane-wave PAW DFT code. That relaxed the cell's atoms again at its volume, to 0.003 eV/Å, and found its force constants by perturbation theory, at 300 eV and Γ. They were interpolated to 4×4×4 wavevectors, with the long-ranged forces of the Born charges. A mode's diffusivity sums its couplings to the others by the heat flux, and we gave that sum's delta function a Gaussian's standard deviation of 0.37 meV, which is four spacings of the lower half of the modes. The modes have Bose–Einstein statistics, and the structure is frozen at every temperature. Anharmonicity, the long free paths of sound waves, any electrons' heat and a film's interfaces are left out.", "known_error": "It usually reads low, and it failed its check on changes. For about 35 chalcogenide glasses and films at room temperature, it gave a median of about 0.75 of the measured value, and 0.6 to 1.15 for eight in ten. Most bulk selenides read about 0.7, as did Ge₂Sb₂Te₅, the best-measured film, while one laboratory's films and two Te-rich glasses mostly read high. It followed the changes among bulk Ge–Ga–Se glasses, but among like tellurides it did worse than assuming none. Other temperatures are unchecked, and many such glasses soften or crystallise below 600 K.", "at_300_k_w_per_m_k": 0.157, "along_x_y_and_z_at_300_k_w_per_m_k": [0.142, 0.164, 0.165], "by_temperature_w_per_m_k": {"100 K": 0.144, "150 K": 0.152, "200 K": 0.155, "250 K": 0.156, "300 K": 0.157, "400 K": 0.158, "500 K": 0.159, "600 K": 0.159}}, "dielectric_response": {"method": "Perturbation theory in r²SCAN+rVV10 by our DFT code, on one shifted k-point, with the ions' part from the harmonic modes at Γ. One soft mode can dominate that part in a cell.", "known_error": "These weren't checked against measurements, and defect levels in a quenched cell's gap can inflate them. In 99 chalcogenide cells the electronic constant was a median 6% above that of a method in VASP, and the static one 9%. In this cell, the program warned that the k-points may be too few for this response.", "electronic_dielectric_constant": 13.9, "static_dielectric_constant": 22.3, "mean_born_charges_e": {"Ge": 1.62, "Sb": 0.97, "Se": -2.12}}, "run_times": ["r²SCAN+rVV10 relaxation, perturbation theory with a field and Allen–Feldman sums in our DFT code (103 atoms): 1,276 s on 16 vCPUs (AMD EPYC)."]}